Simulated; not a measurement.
{"formula": "CsKNa2Li12Si4O16", "space_group": "I4/m", "property": "refractive index and optical absorption", "method": {"name": "r²SCAN by independent particles, moved to HSE06's gap, without excitons, local fields, phonons or spin–orbit coupling", "program": "dft", "known_error": "In our tests on 54 crystals with direct gaps over 1.2 eV, it missed the refractive index measured below the gap by 3% on average, while Abbe numbers were about a quarter too high, and absorption near the edge was often only half the measured."}, "notes": ["The onsets share the error of HSE06's gap. In our tests on 19 crystals other than halides to which it gave over 6 eV, HSE06 missed the measured gap, mostly an edge of absorption, by 0.65 eV on average, and was usually too narrow.", "The remaining notes are on the crystal's structure and ground state.", "The gap in r²SCAN is typically 20 to 30% too narrow, by our tests."], "structure": {"cell": {"a": 10.995, "c": 6.363}, "sites": [["Cs", "2a", 0, 0, 0], ["K", "2b", 0, 0, 0.5], ["Na", "4d", 0, 0.5, 0.25], ["Li", "8h", 0.0747, 0.289, 0], ["Li", "16i", 0.1135, 0.7572, 0.2585], ["Si", "8h", 0.2142, 0.5789, 0], ["O", "8h", 0.0979, 0.6716, 0], ["O", "8h", 0.1626, 0.4383, 0], ["O", "16i", 0.0956, 0.2058, 0.2846]], "relaxed_in": "r²SCAN", "starting_structure": "a calculated one from the Materials Project"}, "values": {"refractive_index_at_long_wavelengths": 1.6, "electronic_permittivity": 2.57, "refractive_index_at_589_nm": 1.62, "refractive_index_at_589_nm_by_polarisation": {"across c": 1.62, "along c": 1.61}, "birefringence_at_long_wavelengths": 0.01, "birefringence_at_589_nm": 0.011, "abbe_number": 66, "onset_of_direct_absorption_at_1_per_μm_eV": 7.4, "onset_above_band_gap_eV": 0.67, "onset_of_direct_absorption_at_10_per_μm_eV": 7.9, "direct_absorption_at_589_nm_per_μm": 0, "efficiency_of_an_ideal_solar_cell_0.5_μm_thick_by_direct_absorption_percent": 0.0}, "ground_state": {"method": "r²SCAN", "program": "dft", "energy_above_hull_meV_per_atom": 0, "magnetic_order": "none"}, "notes_on_the_results": {"notes": ["Every transition is moved up by 1.01 eV, which makes the least direct gap 6.79 eV, as in HSE06. The band gap in HSE06 is 6.73 eV, and without phonons nothing is absorbed between the two.", "The transition across r²SCAN's least direct gap, at Γ, is forbidden or nearly so: its Kane energy 2|p|²/m is under 0.01 eV. The first transition at that point whose mean Kane energy is 1 eV or more lies 0.82 eV higher.", "Direct absorption that is under 1 per μm, but can still matter in a thick piece, begins at the least direct gap of 6.79 eV.", "Some polarisation reaches 1 per μm at 7.36 eV, and at 7.44 eV all of them do, a spread of 0.08 eV. By axis, it is first reached at 7.36 eV across c and 7.44 eV along c.", "Up to 14 eV, the mean ε₂, smoothed, has peaks of 2.8 at 9.9 eV and 2.6 at 10.9 eV."]}, "run_times": {"this_property": ["HSE06 single point with band energies (36 atoms, 3×3×3 k-mesh, bands at 5 k-points): 42 s on 16 vCPUs (AMD EPYC).", "r²SCAN single point with independent-particle optics, 2 runs (36 atoms, 45 k-points): 25 s (1 k-point for the optics, 65 empty bands) and 6.8 min (97 empty bands) on 4 vCPUs (AMD EPYC).", "Together these used 40 vCPU-minutes."]}}